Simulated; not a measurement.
{"formula": "YScS", "space_group": "P3m1", "property": "electric field gradients and quadrupole couplings", "method": {"name": "r²SCAN", "program": "dft", "known_error": "In our tests on 74 crystals, none a known magnet or with a U, 83 quadrupole couplings lay typically 10% from the measured ones, but small ones can be far off, and in four salts with nearly degenerate d orbitals Fe's Mössbauer splittings were mostly 1.6 to 3 times too large."}, "notes": ["The gradients are for atoms at rest. Vzz is the tensor's principal value of largest size. A coupling is the size of eQVzz/h, for the isotope's tabulated quadrupole moment Q (Stone, IAEA, INDC(NDS)-0833, 2021).", "The gradients are those of the magnetic state, whose order, uneven filling of the orbitals or slight distortion can give a site a gradient or an asymmetry that the structure's symmetry forbids. Where it makes a site's atoms differ, the largest is given. An NQR line leaves out the hyperfine field of that order, which would split it.", "The remaining notes are on the crystal's structure and ground state.", "r²SCAN can give a metal moments that are too large, or that the real one lacks, and can choose the wrong order."], "caution": "Some of these results are doubtful; see the notes after them.", "values": {"sites": {"Y": {"Vzz_1e21_V_per_m2": -1.73, "asymmetry": 0.0}, "Sc": {"Vzz_1e21_V_per_m2": -1.16, "asymmetry": 0.0, "Vzz_axis": "along c", "isotope": "45Sc", "quadrupole_coupling_size_MHz": 6.17, "highest_NQR_line_MHz": 1.32}, "S": {"Vzz_1e21_V_per_m2": 0.36, "asymmetry": 0.0, "isotope": "33S", "quadrupole_coupling_size_MHz": 0.604, "highest_NQR_line_MHz": 0.302}}}, "structure": {"cell": {"a": 3.663, "c": 6.042}, "sites": [["Y", "1a", 0, 0, 0], ["Sc", "1b", "1/3", "2/3", 0.4606], ["S", "1c", "2/3", "1/3", 0.7097]], "relaxed_in": "r²SCAN", "starting_structure": "a calculated one from the Alexandria database"}, "ground_state": {"method": "r²SCAN", "program": "dft", "energy_above_hull_meV_per_atom": 79, "magnetic_order": "antiferromagnetic"}, "notes_on_the_results": {"notes": ["At Y and S, a coarser mesh of k-points may change the gradient by up to a quarter, or by 0.04 × 10²¹ V/m² where it is small."]}, "run_times": {"this_property": ["r²SCAN single point with electric field gradients, 2 runs (6 atoms, spin-polarised): 29 s (1,734 k-points) and 46 s (3,388 k-points) on 16 vCPUs (AMD EPYC)."]}}